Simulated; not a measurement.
{"material": "amorphous BaHfO₃ on Ge", "family": "amorphous insulators on silicon, germanium and other cubic channels", "design": {"channel": "Ge", "host": "Ba", "guest": "Hf", "share": 0.5, "nitrogen": 0}, "what": "one cell of amorphous BaHfO₃", "formula": "Ba19Hf19O57", "method": "Quenched from the melt with the learned potential PET-MAD, which also gave the vibrations, and relaxed with its cell in r²SCAN (our DFT code). The gap with vibrations is from one snapshot, so its difference from the gap at rest is noisy. A gap is at Γ. It passes over one filled level for every 20 anions, and up to as many empty ones that are spread over fewer than ten atoms. The optical permittivity is from r²SCAN in VASP.", "check_against_measurements": {"summary": "This method failed its check, against internal photoemission from one group on 12 channels and photoemission from seven groups on silicon. Between channels, a change in the insulator's conduction edge over the channel's valence edge was 0.68 eV off (root mean square), where 0.5 was allowed and predicting no change gives 0.70. A change of insulator was 0.69 eV off for electrons, against 0.64, and 0.87 for holes, against 0.92. Without silica, both were about twice as far off as predicting no change. Against internal photoemission, the conduction edges of insulators other than silica lay 0.5 eV too low on silicon, on average, and 0.5 eV too high on germanium. Barriers for holes were 0.7 eV too high on average, and Al₂O₃'s and HfO₂'s on silicon 0.9 to 2.3 eV too high. Nine of the alloy channels weren't compared, SiGe among them. The channel's gap, which the barrier for electrons subtracts, is unchecked, as are the density, the permittivity and the bonds.", "properties": {}}, "caveats": ["By our own rule, a cell is partly crystallised if its cations' strongest Bragg peak is over half a perfect crystal's. Glassy ones have 0.15 to 0.4 of it, and some lie between.", "The hybrid's gaps of these glasses can miss those of real films by about 2 eV either way. Silica's is 9.9 eV against a measured 8.9 (Afanas'ev and Stesmans, 2000)."], "quench_ps": 13.8, "partly_crystallised": false, "density_g_cm3": 6.585, "optical_permittivity_zz": 3.437, "gap_ev": {"r2scan": 3.516, "hse06": 4.43, "dielectric_dependent_pbe0": 5.514, "dielectric_dependent_pbe0_with_vibrations": 5.306}, "cations": {"Ba": {"anions_around": 5.947, "median_bond_angstrom": 2.736}, "Hf": {"anions_around": 5.421, "median_bond_angstrom": 2.051}}, "largest_force_left_ev_angstrom": 0.044, "structure_from_learned_potential": {"lattice_angstrom": [[12.073, 0.0, 0.0], [0.0, 12.073, 0.0], [0.0, 0.0, 12.073]], "sites_fractional": [["O", 0.6552, 0.6416, 0.2771], ["O", 0.1728, 0.581, 0.4026], ["Hf", 0.6231, 0.9917, 0.071], ["Ba", 0.3883, 0.0115, 0.5569], ["Ba", 0.2361, 0.7434, 0.5317], ["O", 0.7886, 0.9948, 0.0821], ["Hf", 0.1807, 0.5993, 0.8095], ["O", 0.5975, 0.9287, 0.2242], ["Ba", 0.6935, 0.4931, 0.7259], ["Hf", 0.5481, 0.6275, 0.4002], ["Hf", 0.209, 0.8898, 0.8822], ["Ba", 0.8104, 0.159, 0.4972], ["O", 0.9684, 0.5112, 0.4301], ["O", 0.2082, 0.1138, 0.631], ["Ba", 0.0566, 0.9594, 0.2804], ["Hf", 0.5708, 0.2411, 0.9645], ["Hf", 0.6241, 0.9531, 0.3837], ["O", 0.7937, 0.9476, 0.3676], ["O", 0.5126, 0.0246, 0.7201], ["O", 0.6199, 0.814, 0.0231], ["O", 0.1678, 0.4445, 0.8457], ["Hf", 0.016, 0.4767, 0.587], ["Ba", 0.8624, 0.238, 0.8141], ["O", 0.9658, 0.1291, 0.9939], ["O", 0.5726, 0.8093, 0.4445], ["Ba", 0.2373, 0.2453, 0.7902], ["O", 0.4877, 0.3419, 0.0628], ["O", 0.7695, 0.4257, 0.1445], ["Hf", 0.2934, 0.559, 0.2752], ["O", 0.1889, 0.9434, 0.4655], ["O", 0.5303, 0.0813, 0.4106], ["Ba", 0.1087, 0.3172, 0.3528], ["Ba", 0.9574, 0.7761, 0.7546], ["Hf", 0.8479, 0.8586, 0.5033], ["Hf", 0.6832, 0.0247, 0.7422], ["O", 0.2158, 0.2532, 0.0022], ["Ba", 0.3004, 0.4531, 0.0224], ["O", 0.0232, 0.1344, 0.442], ["O", 0.1322, 0.7662, 0.2613], ["Hf", 0.4025, 0.7154, 0.7737], ["Hf", 0.0833, 0.2073, 0.0773], ["Ba", 0.8089, 0.221, 0.1615], ["Hf", 0.6121, 0.7801, 0.6148], ["O", 0.6163, 0.0638, 0.9056], ["O", 0.7879, 0.7415, 0.596], ["O", 0.3937, 0.8555, 0.8688], ["O", 0.4153, 0.5846, 0.1683], ["O", 0.069, 0.6059, 0.6746], ["O", 0.3035, 0.3994, 0.3057], ["O", 0.1746, 0.581, 0.1575], ["O", 0.1536, 0.1317, 0.2003], ["O", 0.0507, 0.93, 0.8715], ["O", 0.2145, 0.8351, 0.0382], ["Hf", 0.9114, 0.9636, 0.9653], ["Ba", 0.6083, 0.5235, 0.0778], ["O", 0.1395, 0.377, 0.5662], ["O", 0.9605, 0.9388, 0.591], ["Hf", 0.0358, 0.6461, 0.3303], ["O", 0.6968, 0.9477, 0.5652], ["O", 0.6001, 0.623, 0.5603], ["O", 0.4345, 0.196, 0.8826], ["O", 0.9879, 0.8638, 0.0954], ["Hf", 0.4413, 0.0229, 0.8689], ["O", 0.5464, 0.4634, 0.4084], ["O", 0.4425, 0.8032, 0.6332], ["O", 0.0774, 0.6618, 0.9357], ["O", 0.6082, 0.1569, 0.1092], ["O", 0.324, 0.633, 0.9026], ["O", 0.2738, 0.0395, 0.8634], ["O", 0.9453, 0.7648, 0.4035], ["O", 0.6852, 0.3309, 0.8946], ["O", 0.4532, 0.9943, 0.0373], ["O", 0.5627, 0.6742, 0.7861], ["O", 0.6759, 0.8522, 0.7595], ["Ba", 0.3396, 0.4591, 0.5325], ["Ba", 0.7764, 0.4753, 0.3466], ["O", 0.7387, 0.2684, 0.3492], ["O", 0.8387, 0.8134, 0.9277], ["O", 0.7466, 0.5971, 0.9079], ["Ba", 0.3544, 0.1515, 0.1238], ["O", 0.0099, 0.3305, 0.1466], ["Ba", 0.792, 0.7896, 0.1884], ["Ba", 0.9261, 0.4993, 0.0258], ["Hf", 0.0939, 0.732, 0.0934], ["Ba", 0.412, 0.7802, 0.0884], ["O", 0.7233, 0.1702, 0.6828], ["O", 0.3136, 0.5976, 0.6861], ["O", 0.3828, 0.6424, 0.3977], ["O", 0.2089, 0.7823, 0.7568], ["Ba", 0.5386, 0.2838, 0.308], ["O", 0.9566, 0.6393, 0.1838], ["O", 0.8905, 0.4064, 0.6631], ["Hf", 0.6912, 0.751, 0.8912], ["Hf", 0.0937, 0.0388, 0.5495], ["O", 0.8304, 0.0243, 0.8279]]}, "structure_after_r2scan": {"lattice_angstrom": [[12.062, 0.231, -0.038], [0.231, 12.127, 0.452], [-0.038, 0.452, 11.937]], "sites_fractional": [["O", 0.6574, 0.6413, 0.281], ["O", 0.1762, 0.5724, 0.4239], ["Hf", 0.6234, 0.9924, 0.063], ["Ba", 0.3768, 0.0217, 0.5516], ["Ba", 0.2383, 0.7439, 0.5266], ["O", 0.7875, 0.9969, 0.0788], ["Hf", 0.1918, 0.6043, 0.8134], ["O", 0.5848, 0.9187, 0.2133], ["Ba", 0.7144, 0.5161, 0.7172], ["Hf", 0.5511, 0.6258, 0.4056], ["Hf", 0.2095, 0.8925, 0.8796], ["Ba", 0.7962, 0.1374, 0.4762], ["O", 0.9751, 0.4971, 0.4294], ["O", 0.1905, 0.1143, 0.6277], ["Ba", 0.0406, 0.9491, 0.2873], ["Hf", 0.5554, 0.2461, 0.9562], ["Hf", 0.6123, 0.9482, 0.3713], ["O", 0.7853, 0.9362, 0.3522], ["O", 0.5058, 0.0335, 0.7143], ["O", 0.6232, 0.8176, 0.0165], ["O", 0.1722, 0.4509, 0.858], ["Hf", 0.0359, 0.4846, 0.5906], ["Ba", 0.854, 0.2424, 0.8024], ["O", 0.9762, 0.1279, 0.9967], ["O", 0.5601, 0.8059, 0.4364], ["Ba", 0.2132, 0.249, 0.7923], ["O", 0.4881, 0.3505, 0.056], ["O", 0.7724, 0.4365, 0.1309], ["Hf", 0.2983, 0.5514, 0.2914], ["O", 0.1823, 0.949, 0.4668], ["O", 0.5068, 0.0762, 0.3783], ["Ba", 0.1141, 0.3107, 0.3688], ["Ba", 0.9596, 0.776, 0.7602], ["Hf", 0.8409, 0.8435, 0.4954], ["Hf", 0.6747, 0.0351, 0.7448], ["O", 0.2288, 0.2407, 0.0226], ["Ba", 0.2923, 0.4439, 0.0409], ["O", 0.0091, 0.1363, 0.4438], ["O", 0.135, 0.7615, 0.2677], ["Hf", 0.4037, 0.7256, 0.7778], ["Hf", 0.0925, 0.1962, 0.0891], ["Ba", 0.8022, 0.2286, 0.1395], ["Hf", 0.6058, 0.7864, 0.6134], ["O", 0.6085, 0.0714, 0.8983], ["O", 0.7829, 0.7318, 0.6036], ["O", 0.3928, 0.8624, 0.8684], ["O", 0.4161, 0.5709, 0.1784], ["O", 0.0819, 0.6145, 0.6733], ["O", 0.3143, 0.3916, 0.3328], ["O", 0.1694, 0.5733, 0.1815], ["O", 0.1569, 0.1111, 0.2183], ["O", 0.0487, 0.9323, 0.8637], ["O", 0.2201, 0.8318, 0.0396], ["Hf", 0.915, 0.9691, 0.9649], ["Ba", 0.6071, 0.525, 0.0526], ["O", 0.1568, 0.3762, 0.5903], ["O", 0.9494, 0.9262, 0.5764], ["Hf", 0.0406, 0.6346, 0.3324], ["O", 0.6834, 0.9376, 0.5418], ["O", 0.5942, 0.6278, 0.5688], ["O", 0.4251, 0.2081, 0.8631], ["O", 0.9923, 0.8653, 0.097], ["Hf", 0.4301, 0.0346, 0.8642], ["O", 0.5588, 0.4619, 0.4244], ["O", 0.4379, 0.8163, 0.6305], ["O", 0.0877, 0.6665, 0.9408], ["O", 0.599, 0.1528, 0.1017], ["O", 0.3344, 0.6314, 0.9098], ["O", 0.2643, 0.0439, 0.8556], ["O", 0.9418, 0.7494, 0.403], ["O", 0.6774, 0.3299, 0.8918], ["O", 0.4484, 0.997, 0.0322], ["O", 0.5693, 0.6921, 0.786], ["O", 0.6858, 0.8657, 0.7495], ["Ba", 0.3583, 0.4557, 0.5583], ["Ba", 0.7819, 0.4657, 0.3367], ["O", 0.7315, 0.2651, 0.3272], ["O", 0.8432, 0.821, 0.932], ["O", 0.7638, 0.6077, 0.8998], ["Ba", 0.3657, 0.1131, 0.1702], ["O", 0.0181, 0.3204, 0.1527], ["Ba", 0.792, 0.784, 0.1857], ["Ba", 0.941, 0.5041, 0.0247], ["Hf", 0.0983, 0.7333, 0.0978], ["Ba", 0.4222, 0.7769, 0.0923], ["O", 0.7197, 0.1714, 0.6635], ["O", 0.3242, 0.605, 0.6932], ["O", 0.3848, 0.6385, 0.4023], ["O", 0.2149, 0.7885, 0.757], ["Ba", 0.5288, 0.3073, 0.2965], ["O", 0.9599, 0.6395, 0.1833], ["O", 0.9131, 0.4213, 0.676], ["Hf", 0.7002, 0.7614, 0.8871], ["Hf", 0.0823, 0.0337, 0.5532], ["O", 0.8242, 0.0351, 0.8302]]}, "run_times": ["r²SCAN and HSE06 on the channel's crystal in our DFT code (8 atoms): 44 s on 16 vCPUs (Intel Xeon).", "melt, quench and vibrations of the glass with PET-MAD, 6 runs (95 atoms): 847 to 1,868 s each on 4 vCPUs (AMD EPYC, Intel Xeon).", "r²SCAN relaxation of the glass in our DFT code, 6 runs (95 atoms): 130 to 1,600 s each on 16 vCPUs (AMD EPYC, Intel Xeon).", "levels of the glass in our DFT code, once with HSE06 and twice with dielectric-dependent PBE0, 6 runs (95 atoms): 449 to 1,434 s each on 16 vCPUs (AMD EPYC, Intel Xeon).", "melt and quench of the insulator on the channel with PET-MAD, 10 runs (219 atoms): 975 to 1,292 s each on 16 vCPUs (AMD EPYC).", "r²SCAN relaxation of the stack in our DFT code, 10 runs (219 atoms): 273 to 597 s each on 16 vCPUs (AMD EPYC)."]}